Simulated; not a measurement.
{"formula": "In2O3", "space_group": "Ia-3", "property": "the elastic constants, and the bulk, shear and Young's moduli", "method": {"name": "small strains, starting from the crystal as relaxed in vdW-DF3-opt2", "program": "VASP 6.6.1", "run_in": "vdW-DF3-opt2", "as_run": ["VASP strained the relaxed crystal, in vdW-DF3-opt2."], "in_general": "The cell is strained slightly along each independent direction, its atoms are relaxed, and the elastic constants are read from the stresses, in the ground state's own method and magnetic order. The moduli are Hill's means for a dense polycrystal at 0 K. They say how a perfect crystal gives at first, and nothing of when it yields or breaks. Our DFT code, VASP or ABINIT gives the forces and stresses, and our own scripts fit the constants to them. Outside our DFT code they also relax the atoms, and they correct VASP's stress for its cutoff."}, "notes": ["VASP strained the relaxed crystal, in vdW-DF3-opt2."], "values": {"bulk_modulus_in_GPa": 153, "shear_modulus_in_GPa": 58, "Young's_modulus_in_GPa": 155}, "structure": {"cell": {"a": 10.208}, "sites": [["In", "8a", 0, 0, 0], ["In", "24d", 0.2835, 0, 0.25], ["O", "48e", 0.0955, 0.1401, 0.632]], "relaxed_in": "vdW-DF3-opt2", "starting_structure": "a measured one from the Crystallography Open Database"}, "notes_on_the_results": {"notes": ["Elastic constants in GPa (atoms relaxed under strains of about 1%): C₁₁ = 230, C₁₂ = 115, C₄₄ = 58.6.", "A polycrystal, by Hill's mean: bulk modulus 153 GPa, shear modulus 58.3 GPa, Young's modulus 155 GPa, Poisson's ratio 0.33."]}, "run_times": {"this_calculation": ["The learned potential PET-OMat, finite-difference Hessian to precondition DFT's relaxation, 3 runs (40 atoms): 8 to 13 s each on 4 vCPUs, summing to 33 s.", "VASP, vdW-DF3-opt2 relaxation in a fixed cell for the elastic constants, 3 runs (40 atoms, 5×5×5 k-mesh): from 13 min (2 steps) to 54 min (4 steps) on 32 vCPUs (AMD EPYC), summing to 1.9 h.", "Together these used 62 vCPU-hours."]}}